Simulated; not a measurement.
{"formula": "Zr2SnSb2", "space_group": "P4/mbm", "property": "plasma frequency and Fermi velocity", "method": {"name": "r²SCAN", "program": "The DFT code and BoltzTraP2 26.3.1", "known_error": "In our tests on 28 metals, its plasma frequencies missed the measured ones by 13% in the median and were mostly too high, most of all in the magnets Fe and FeSn, at 1.7 and 2.6 times the measured."}, "notes": ["BoltzTraP2 interpolated the bands from 576 irreducible k-points. The sums over the Fermi surface are at 300 K, without spin–orbit coupling. The plasma frequency is Drude's, unscreened. All electrons are taken to have one mean free path λ, which isn't calculated. Correlations that make electrons heavier are left out."], "values": {"plasma_frequency_eV": 3.0, "rms_fermi_velocity_1e5_m_per_s": 4.0, "resistivity_times_mean_free_path_1e-16_ohm_m2": 24.8, "lowest_plasma_frequency_eV": 2.66, "highest_plasma_frequency_eV": 3.57, "resistivity_times_mean_free_path_along_best_axis_1e-16_ohm_m2": 21.0, "resistivity_times_mean_free_path_along_worst_axis_1e-16_ohm_m2": 27.3}, "structure": {"cell": {"a": 7.847, "c": 3.905}, "sites": [["Zr", "4g", 0.1487, 0.6487, 0], ["Sn", "2a", 0, 0, 0], ["Sb", "4h", 0.3518, 0.8518, 0.5]], "relaxed_in": "r²SCAN", "starting_structure": "a calculated one from the Alexandria database"}, "ground_state": {"method": "r²SCAN", "program": "dft", "energy_above_hull_meV_per_atom": 102, "magnetic_order": "none"}, "notes_on_the_results": {"notes": ["The plasma frequency is 2.66 eV in the ab plane and 3.57 along c, with a root mean square of 3.00. On their own k-mesh, these sums have 0.52 states per eV and atom at the Fermi level.", "The resistivity times λ is 27.3 × 10⁻¹⁶ Ω m² in the ab plane and 21.0 along c, with a harmonic mean of 24.8."]}, "run_times": {"this_property": ["r²SCAN single point with band energies (10 atoms, 180 k-points, bands at 42 k-points): 17 s on 4 vCPUs (AMD EPYC).", "r²SCAN single point with band energies, 6 runs (10 atoms, 180 k-points): from 8 s (bands at 236 k-points) to 21 s (bands at 576 k-points) on 16 vCPUs (AMD EPYC), summing to 90 s.", "BoltzTraP2, band interpolation and Boltzmann transport, 4 runs (10 atoms, 6 bands): from 3 s (42 irreducible k-points) to 5 s (576 irreducible k-points) on 4 vCPUs (Intel Xeon), summing to 16 s.", "Together these used 26 vCPU-minutes."]}}